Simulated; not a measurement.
{"formula": "Li3Sr3La5O12", "space_group": "Pm", "property": "band gap", "method": {"name": "HSE06, without phonons or spin–orbit coupling, but for the values that name the coupling", "program": "dft", "known_error": "In our tests on crystals other than halides to which it gave 4 to 6 eV, HSE06 missed 14 measured band gaps by 0.4 eV on average, nearly always too narrow, and 28 edges of absorption by as much, either way."}, "notes": ["Coordinates of k are in the reciprocal axes of the conventional cell."], "structure": {"cell": {"a": 6.885, "b": 3.571, "c": 13.528, "beta": 90.25}, "sites": [["Li", "1a", 0, 0, 0], ["Li", "1a", 0.493, 0, 0.2325], ["Li", "1b", 0.7472, 0.5, 0.5042], ["Sr", "1a", 0.0434, 0, 0.598], ["Sr", "1a", 0.5226, 0, 0.6489], ["Sr", "1b", 0.2064, 0.5, 0.1496], ["La", "1a", 0.3601, 0, 0.8963], ["La", "1a", 0.8732, 0, 0.3279], ["La", "1b", 0.3629, 0.5, 0.4091], ["La", "1b", 0.7031, 0.5, 0.0797], ["La", "1b", 0.8705, 0.5, 0.822], ["O", "1a", 0.0836, 0, 0.7824], ["O", "1a", 0.246, 0, 0.2981], ["O", "1a", 0.4459, 0, 0.0907], ["O", "1a", 0.6131, 0, 0.4573], ["O", "1a", 0.7473, 0, 0.9439], ["O", "1a", 0.9262, 0, 0.1419], ["O", "1b", 0.1218, 0.5, 0.9701], ["O", "1b", 0.3097, 0.5, 0.5758], ["O", "1b", 0.5013, 0.5, 0.8088], ["O", "1b", 0.6271, 0.5, 0.2585], ["O", "1b", 0.7991, 0.5, 0.6434], ["O", "1b", 0.9842, 0.5, 0.4282]], "relaxed_in": "r²SCAN", "starting_structure": "a calculated one from the Alexandria database"}, "values": {"band_gap_eV": 4.29, "gap_type": "indirect", "valence_top_at": "zone-boundary point k = (0.5, 0.5, −0.5)", "conduction_bottom_at": "Γ", "least_direct_gap_eV": 4.4, "least_direct_gap_at": "Γ", "band_gap_with_spin_orbit_eV": 4.28}, "ground_state": {"method": "r²SCAN", "program": "dft", "energy_above_hull_meV_per_atom": 25, "band_gap_eV": 3.35, "magnetic_order": "none"}, "notes_on_the_results": {"notes": ["The gap with spin–orbit coupling is HSE06's, less the 0.01 eV that the coupling takes from the gap in r²SCAN on this structure."]}, "run_times": {"this_property": ["HSE06 single point with band energies (23 atoms, 18 k-points, bands at 7 k-points): 32 s on 16 vCPUs (Intel Xeon).", "r²SCAN+SOC single point with band energies (23 atoms, 30 k-points, with a search for the band edges over many further k-points): 2.6 min on 16 vCPUs (Intel Xeon).", "Together these used 51 vCPU-minutes.", "Of these, the runs added for a study of the band edges with spin–orbit coupling (methods run: r²SCAN+SOC) used 42 vCPU-minutes.", "A calculation may also rest on runs that weren't added for it."]}}